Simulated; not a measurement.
{"formula": "MnAu2", "space_group": "Cmcm", "property": "plasma frequency and Fermi velocity", "method": {"name": "r²SCAN", "program": "The DFT code and BoltzTraP2 26.3.1", "known_error": "In our tests on 28 metals, its plasma frequencies missed the measured ones by 13% in the median and were mostly too high, most of all in the magnets Fe and FeSn, at 1.7 and 2.6 times the measured."}, "notes": ["BoltzTraP2 interpolated the bands from 2254 irreducible k-points. The sums over the Fermi surface are at 300 K, without spin–orbit coupling. The plasma frequency is Drude's, unscreened. All electrons are taken to have one mean free path λ, which isn't calculated. Correlations that make electrons heavier are left out.", "These are the figures of the magnetic order that is given, and can change much with that order.", "The remaining notes are on the crystal's structure and ground state.", "r²SCAN can give a metal moments that are too large, or that the real one lacks, and can choose the wrong order.", "r²SCAN's large moments on Mn made several metals' volumes over 5% too large in our tests."], "caution": "The crystal's structure or ground state is in some doubt; see the notes after the results.", "structure": {"cell": {"a": 3.779, "b": 12.624, "c": 4.233}, "sites": [["Mn", "4c", 0, 0.0893, 0.25], ["Au", "4c", 0, 0.4253, 0.25], ["Au", "4c", 0, 0.752, 0.25]], "relaxed_in": "r²SCAN", "starting_structure": "a calculated one from the Alexandria database"}, "values": {"plasma_frequency_eV": 4.55, "rms_fermi_velocity_1e5_m_per_s": 6.6, "resistivity_times_mean_free_path_1e-16_ohm_m2": 16.8, "lowest_plasma_frequency_eV": 4.01, "highest_plasma_frequency_eV": 5.0, "resistivity_times_mean_free_path_along_best_axis_1e-16_ohm_m2": 14.3, "resistivity_times_mean_free_path_along_worst_axis_1e-16_ohm_m2": 20.3}, "ground_state": {"method": "r²SCAN", "program": "dft", "energy_above_hull_meV_per_atom": 31, "magnetic_order": "antiferromagnetic"}, "notes_on_the_results": {"notes": ["The plasma frequency is 5.00 eV along a, 4.59 along c and 4.01 along b, with a root mean square of 4.55. On their own k-mesh, these sums have 0.31 states per eV and atom at the Fermi level.", "The resistivity times λ is 14.3 × 10⁻¹⁶ Ω m² along a, 16.9 along c and 20.3 along b, with a harmonic mean of 16.8.", "The remaining notes are on the crystal's structure and ground state.", "The crystal's relaxation moved far from the starting structure.", "The crystal lies 31 meV per atom above another structure of this formula, one from the Materials Project in space group I4/mmm.", "In its magnetic order, a distortion strains the crystal by up to 1.9% and shifts atoms by up to 0.01 Å, which is averaged out in the structure that is given."]}, "run_times": {"this_property": ["r²SCAN single point with band energies, 13 runs (12 atoms, 432 k-points, spin-polarised): from 23 s (bands at 111 k-points) to 68 s (bands at 320 k-points) on 16 vCPUs, summing to 9.8 min.", "BoltzTraP2, band interpolation and Boltzmann transport, 4 runs (12 atoms): from 6 s (10 bands, 111 irreducible k-points) to 27 s (12 bands, 2,254 irreducible k-points) on 4 vCPUs (AMD EPYC), summing to 51 s.", "Together these used 2.7 vCPU-hours."]}}